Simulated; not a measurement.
{"formula": "Ni5PdS8", "space_group": "F-43m", "property": "band gap", "method": {"name": "HSE06, without phonons or spin–orbit coupling", "program": "dft", "known_error": "In our tests HSE06 left no gap in two magnets that are measured to have one of about 1 eV or more."}, "notes": ["The calculation keeps the crystal's symmetry, so it could miss a gap that needs orbitals or charges to order, or atoms to pair.", "Spin–orbit coupling, which is left out, can open a gap in a partly filled 4d or 5d shell.", "The remaining notes are on the crystal's structure and ground state.", "Without a U, r²SCAN can turn an insulating sulfide or selenide with moments into a metal, as r²SCAN did GaV₄S₈ in our tests, though most such metals had no gap in HSE06 either."], "caution": "Some of these results are doubtful; see the notes after them.", "structure": {"cell": {"a": 9.534}, "sites": [["Ni", "4a", 0, 0, 0], ["Ni", "16e", 0.6249, 0.6249, 0.6249], ["Pd", "4c", 0.25, 0.25, 0.25], ["S", "16e", 0.3889, 0.3889, 0.3889], ["S", "16e", 0.8665, 0.8665, 0.8665]], "relaxed_in": "r²SCAN", "starting_structure": "a calculated one from the Alexandria database"}, "values": {"band_gap_eV": 0.0, "sizes_of_the_largest_moments_within_atomic_spheres_μB": {"Ni": 1.31, "Pd": 0.55, "S": 0.17}}, "ground_state": {"method": "r²SCAN", "program": "dft", "energy_above_hull_meV_per_atom": 32, "band_gap_eV": 0.0, "magnetic_order": "ferrimagnetic"}, "notes_on_the_results": {"notes": ["It isn't counted as a half-metal in HSE06: the minority spin has a gap of 1.44 eV, but the Fermi level lies at or beyond its lower edge.", "The moments change markedly in HSE06: one on Ni is 1.31 μB, against 0.47 μB in r²SCAN.", "HSE06's run for the gap ends with other moments than the ground state's: the net moment per formula unit goes from 0.54 to 0.04 μB and the moment on one Pd goes from 0.11 to 0.55 μB.", "The remaining notes are on the crystal's structure and ground state.", "DFT often gives a metal weak moments that the real one lacks, so this one's may not be real."]}, "run_times": {"this_property": ["HSE06 single point with band energies (14 atoms, 4×4×4 k-mesh, bands at 2 k-points, spin-polarised): 58 s on 16 vCPUs (AMD EPYC).", "PBEsol+U single point (14 atoms, 16 k-points, spin-polarised): 6 s on 4 vCPUs (AMD EPYC).", "HSE06 single point (14 atoms, 4×4×4 k-mesh, spin-polarised): 42 s on 16 vCPUs (AMD EPYC).", "Together these used 27 vCPU-minutes."]}}